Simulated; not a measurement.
{"what": "the O 1s and Hf 4f XPS lines at a defect", "defect": "interstitial H", "place": "0.3 Å into the amorphous Al₂O₃ from interface 2, amorphous HfO₂ over amorphous Al₂O₃", "stack": "amorphous HfO₂ on amorphous Al₂O₃", "series": ["XPS lines: interstitial H in a stack of amorphous HfO₂ on amorphous Al₂O₃, by its depth at interface 2, amorphous HfO₂ over amorphous Al₂O₃"], "model": "The clean cell has 250 atoms and is 11.0 × 11.0 Å in the plane. It repeats 12 Å of amorphous HfO₂ and 11 Å of amorphous Al₂O₃, with no vacuum. The periodic stack has 12 Å of amorphous HfO₂ and 11 Å of amorphous Al₂O₃, with two abrupt interfaces and no hydrogen. Both glasses were melted and quenched together, with walls to keep their cations from mixing, on the learned potential NEP89, and then annealed on the learned potential PET-MAD, while a restraint kept the layers from polarising along the normal. This one was chosen from 8 that r²SCAN relaxed, by their energies, gaps, built-in fields and odd coordinations. r²SCAN aged it by keeping whichever of 210 local disturbances lowered it, and relaxed its atoms and its period at a fixed area. It is one model of many possible local structures.", "method": "XPS binding energies by ΔSCF in VASP 6.6.1, with plane waves to 420 eV and PAW potentials, in the screened hybrid HSE06, the meta-GGA r²SCAN and the GGA PBEsol, each self-consistent. A binding energy is the total energy with one core electron taken from one atom, less the ground state's, with the atoms held. The valence electrons relax about the hole. The hole is spherical and has no spin, and the other core electrons are frozen, so there are no multiplets, spin–orbit splittings, satellites or widths. The structures were relaxed beforehand in our DFT code's HSE06. The runs have the one k-point (¼, ¼, ¼). The electron leaves the cell, and the hole's periodic images are removed by this study's own solution of Komsa and Pasquarello's model, with the layers' calculated optical permittivities. That leaves a lone hole at its nearest interface, with the thick layer on each side going on for ever, and with any layer of under 8.5 Å between them as it is. No layer has free carriers. The defect has the lowest form that a search found near its site, from starts that were built by rule or proposed by learned potentials. It's named as it was built, and its bonds show what it became. Only a few of the added and near atoms have a hole. Most near ones were picked for a bond to an added atom or for the largest change of their potential in our DFT code, so they aren't typical. Each charge has the spin that a search for lower electronic states found in our DFT code, and keeps it with the hole. Of the charges that stayed at the defect, those given are up to three that HSE06 has lowest as the Fermi level crosses the gap of amorphous HfO₂, with the one at its top, and the neutral one of a bare O vacancy. None under −4 was tried, and those over +4 only for some impurities and added protons. The defect's own images are removed by that model too, with static permittivities, and its cell is lined up with the clean stack at the far atoms. The PAW files are Al_GW, H, Hf_sv_GW and O. VASP's warning from BRMIX comes once, as a charged cell's run starts from neutral atoms' densities, and is harmless there. Where mixing didn't settle, a run went on by direct minimisation, and any error from FEXCP is that first try's.", "known_errors": "Against measurements, this study's HSE06 values (r²SCAN's at metals) were off on average by 0.32 eV (28.4%) in 55 shifts of atoms at interfaces or defects (with the right sign in 50 of the 51 of 0.3 eV or more), 0.33 eV (12.1%) in 16 shifts between layers (with the right sign in 16 of the 16 of 0.3 eV or more) and 0.42 eV (42% of a typical shift of 1 eV) in 38 lines counted from another element's or from a metal's Fermi level. Our marks are 25% with nine right signs in ten for each of the first two groups, and 0.5 eV for the third. By those, the first misses. Without GeO₂'s values, whose miss led us to change Ge's PAW file, the first group was 0.29 eV (26.6%) off, and the first misses. 49 more measured values have no calculated one. A measured peak's assignment to a bonding is itself often inferred, and some were measured on another shell, as Ga's and Ge's 3d. Of the shifts in the first two groups, O's 12 were 0.50 eV (32.1%) off. As a test of the frozen core, HSE06's shifts between gas molecules were set against all-electron ΔSCF in PySCF: O 1s was, on average over 15 shifts, 0.02 eV (1%) off; Hf 4f was, on average over 3 shifts, 0.29 eV (21%) too large. In r²SCAN, a cell of twice the area moved six shifts in three clean stacks by up to 0.04 eV (4% of a shift of 1 eV), and a 4 × 4 mesh of k-points by up to 0.01. A shift between two layers includes this model's interface dipole. Its error can only be judged from the band offsets, which have the functional's own error too. In our DFT code's HSE06 its barrier for electrons from amorphous HfO₂ into amorphous Al₂O₃, as a mean over its interfaces, is 0.35 eV (126%) under the difference of their measured barriers on Si, and has the opposite sign, so which side's band edge is the higher is probably wrong here. Over this study's defects the size checks average 0.02, 0.03 and 0.07 eV at charges 0, ±1 and ±2 (about 9, 3 and 6% of the initial-state changes), though far-reaching forms have none. At ±3 and ±4, where few have one, the correction for the defect's images averages 0.4 eV (25%). No higher charge has one, so those are the least sure. ", "notes": ["With the defect in charge −1, 8 bonds beyond the defect's own atoms have formed or broken, so the changes include a rearrangement of the stack."], "conventions": "A shift is positive where the binding energy is higher, and counts from a layer's mean line in the clean stack: O 1s and Hf 4f from that of the amorphous HfO₂ and O 1s from that of the amorphous Al₂O₃. A mean line is that of the layer's regular inner atoms, with their mean initial state and the mean screening of up to three of them. A shift's initial-state part is that of the core's Kohn–Sham level in the ground state, and its final-state part is the rest, which comes from how the hole is screened. Where both layers have an element, each atom's shift counts from the layer in which it lies. No shift between the two layers is given, since this model's interface dipole is probably far from a real stack's. Each binding energy is calculated as a difference from the same line in a gas, and put on an absolute scale by the measured O 1s at 539.9 eV in H₂O (as given in Huang, J. Chem. Theory Comput., 20, 7990, 2024). A shift uses no measured value. The valence edge of amorphous HfO₂ is its bulk's, at the layer's middle in the clean stack, in each functional's own bands, and a crystal's includes spin–orbit coupling. Its distance from this cell's last filled level is our DFT code's, with r²SCAN's for PBEsol. A measurement from the Fermi level is higher by that level's height over the edge. An IAO charge is an atom's charge in our DFT code's intrinsic atomic orbitals, in HSE06, without the hole. Atoms keep their numbers in the clean stack. A depth counts from the plane that divides two layers, which an interface's own atoms can lie on either side of. Interface 1 is amorphous HfO₂ under amorphous Al₂O₃. Interface 2 is amorphous HfO₂ over amorphous Al₂O₃. Added atoms follow the last. A change is an atom's binding energy with the defect, less its own in the clean stack. Places in Å count from the defect's centre, with z across the layers. In the model of the images the defect is three Gaussian charges of either sign, at that centre and 4 Å above and below it, which add up to its own and are fitted to the far atoms' levels. A size check is what a cell of twice the area, relaxed again, would add to a line's initial-state part, going by the potential at that atom in our DFT code's HSE06. The values don't include it.", "mean_lines_of_the_clean_stack": [{"line": "Hf 4f", "layer": "amorphous HfO₂", "inner_atoms": 21, "of_which_a_hole_counts_in_the_mean": 3, "shift_eV": "the zero", "Hf 4f binding energy from the valence edge of amorphous HfO₂, less that of gaseous HfF₄ from the vacuum, eV": {"HSE06": -11.55, "r²SCAN": -10.76, "PBEsol": -10.48}, "standard_deviation_of_their_initial_state_shifts_in_PBEsol_eV": 0.24, "slope_of_the_layer's_initial_state_shifts_along_z_in_PBEsol_eV_per_nm": 0.04, "part of the line that is screening by the other layers, in the continuum model, eV": 0.04}, {"line": "O 1s", "layer": "amorphous HfO₂", "inner_atoms": 39, "of_which_a_hole_counts_in_the_mean": 3, "shift_eV": "the zero", "O 1s binding energy from the valence edge of amorphous HfO₂, eV": {"HSE06": 527.45, "r²SCAN": 528.19, "PBEsol": 528.61}, "standard_deviation_of_their_initial_state_shifts_in_PBEsol_eV": 0.29, "slope_of_the_layer's_initial_state_shifts_along_z_in_PBEsol_eV_per_nm": 0.04, "part of the line that is screening by the other layers, in the continuum model, eV": 0.04}, {"line": "O 1s", "layer": "amorphous Al₂O₃", "inner_atoms": 39, "of_which_a_hole_counts_in_the_mean": 3, "shift_eV": "the zero", "standard_deviation_of_their_initial_state_shifts_in_PBEsol_eV": 0.45, "slope_of_the_layer's_initial_state_shifts_along_z_in_PBEsol_eV_per_nm": -0.36, "part of the line that is screening by the other layers, in the continuum model, eV": -0.07}], "the_same_atoms_in_the_clean_stack": [{"atom": "O174", "place": "2.8 Å into the amorphous Al₂O₃ from interface 2", "bonds_angstrom": {"Al143": 1.791, "Al135": 1.866, "Al139": 1.896}, "bond_angles_degrees": [97, 126, 135], "iao_charge": -0.89, "O 1s shift, eV": {"HSE06": -0.21, "r²SCAN": -0.23, "PBEsol": -0.21}, "parts_of_PBEsol's_shift_eV": {"initial_state": -0.26, "final_state": 0.05}}, {"atom": "Hf34", "place": "1.0 Å into the amorphous HfO₂ from interface 2", "bonds_angstrom": {"O193": 1.987, "O87": 1.993, "O230": 2.016, "O236": 2.203, "O189": 2.308, "O42": 2.379, "O214": 2.463}, "iao_charge": 1.59, "Hf 4f shift, eV": {"HSE06": 0.45, "r²SCAN": 0.43, "PBEsol": 0.39}, "parts_of_PBEsol's_shift_eV": {"initial_state": 0.31, "final_state": 0.08}}, {"atom": "O202", "place": "0.5 Å into the amorphous Al₂O₃ from interface 2", "bonds_angstrom": {"Al170": 1.736, "Hf38": 1.994, "Al144": 2.115}, "bond_angles_degrees": [98, 123, 140], "iao_charge": -0.81, "O 1s shift, eV": {"HSE06": 0.13, "r²SCAN": 0.08, "PBEsol": 0.07}, "parts_of_PBEsol's_shift_eV": {"initial_state": 0.43, "final_state": -0.36}}], "with_the_defect": [{"charge": "+1", "net_spin_moment_mu_B": 0, "Fermi levels at which our DFT code's HSE06 has it lowest of the charges that stayed at the defect, in eV over the valence edge of amorphous HfO₂ where that layer comes nearest, in a gap of 5.55 eV": [0.0, 3.26], "place": "1.9 Å into the amorphous Al₂O₃ from interface 2", "new_bonds_angstrom": {"O174–H251": 0.97}, "broken_bonds_angstrom": {"Al139–O174": 2.32}, "atoms_with_a_hole": [{"atom": "O174", "which": "bonded to the added H", "place": "2.6 Å into the amorphous Al₂O₃ from interface 2", "bonds_angstrom": {"H251": 0.965, "Al143": 1.892, "Al135": 1.994}, "bond_angles_degrees": [96, 102, 109], "iao_charge": -0.74, "O 1s shift, eV": {"HSE06": 2.53, "r²SCAN": 2.48, "PBEsol": 2.33}, "parts_of_PBEsol's_shift_eV": {"initial_state": 1.92, "final_state": 0.41}, "change_eV": {"HSE06": 2.74, "r²SCAN": 2.71, "PBEsol": 2.54}, "parts_of_PBEsol's_change_eV": {"initial_state": 2.18, "final_state": 0.36}, "size_check_eV": -0.03}, {"atom": "Hf34", "which": "3.4 Å from the defect's centre", "place": "1.0 Å into the amorphous HfO₂ from interface 2", "bonds_angstrom": {"O193": 1.973, "O87": 1.985, "O230": 2.035, "O236": 2.213, "O189": 2.308, "O42": 2.312, "O214": 2.497}, "iao_charge": 1.58, "Hf 4f shift, eV": {"HSE06": 0.66, "r²SCAN": 0.64, "PBEsol": 0.59}, "parts_of_PBEsol's_shift_eV": {"initial_state": 0.5, "final_state": 0.09}, "change_eV": {"HSE06": 0.21, "r²SCAN": 0.21, "PBEsol": 0.2}, "parts_of_PBEsol's_change_eV": {"initial_state": 0.19, "final_state": 0.01}, "size_check_eV": 0.0}, {"atom": "O202", "which": "3.4 Å from the defect's centre", "place": "0.5 Å into the amorphous Al₂O₃ from interface 2", "bonds_angstrom": {"Al170": 1.732, "Hf38": 2.0, "Al144": 2.11}, "bond_angles_degrees": [98, 123, 139], "iao_charge": -0.81, "O 1s shift, eV": {"HSE06": 0.32, "r²SCAN": 0.27, "PBEsol": 0.24}, "parts_of_PBEsol's_shift_eV": {"initial_state": 0.61, "final_state": -0.37}, "change_eV": {"HSE06": 0.19, "r²SCAN": 0.19, "PBEsol": 0.18}, "parts_of_PBEsol's_change_eV": {"initial_state": 0.18, "final_state": 0.0}, "size_check_eV": -0.06}], "near_atoms_angstrom": {"H251": [0.0, 0.0, 0.0], "O174": [0.57, -0.39, -0.68], "Al143": [2.28, 0.26, -0.17], "O235": [-0.41, 1.91, -1.21], "O214": [-0.72, 0.12, 2.35], "Al135": [0.92, -2.3, -0.23], "O189": [0.05, -2.1, 1.36], "Al139": [-0.62, 0.6, -2.4], "O230": [2.08, 0.31, 1.58], "O203": [1.94, 2.16, -0.08], "Al144": [-1.79, 1.53, 1.85], "O68": [2.57, -1.66, -0.06], "O112": [-2.36, 0.67, -1.97], "O108": [-0.28, 2.75, 1.77], "O185": [-0.11, -0.9, -3.15], "Hf38": [-1.95, -1.55, 2.25], "O202": [-3.07, -0.1, 1.43], "Hf34": [1.4, -1.07, 2.92]}, "PBEsol's initial-state changes of the near atoms' lines, with no hole, eV": {"O174 1s": 2.18, "Al143 2p": 0.71, "O235 1s": 0.65, "O214 1s": 0.27, "Al135 2p": 0.46, "O189 1s": 0.28, "Al139 2p": 0.52, "O230 1s": 0.33, "O203 1s": 0.34, "Al144 2p": 0.13, "O68 1s": 0.52, "O112 1s": 0.45, "O108 1s": 0.23, "O185 1s": 0.77, "Hf38 4f": 0.22, "O202 1s": 0.18}}, {"charge": "−1", "net_spin_moment_mu_B": 0, "Fermi levels at which our DFT code's HSE06 has it lowest of the charges that stayed at the defect, in eV over the valence edge of amorphous HfO₂ where that layer comes nearest, in a gap of 5.55 eV": [3.27, 5.55], "place": "0.1 Å into the amorphous HfO₂ from interface 2", "new_bonds_angstrom": {"Hf3–O86": 2.34, "Hf9–O249": 2.4, "Hf18–H251": 1.95, "Hf34–H251": 1.9, "Hf36–O184": 2.52, "Hf38–O87": 2.4}, "broken_bonds_angstrom": {"Hf38–O46": 3.31, "Hf38–O120": 3.26, "O86–Al161": 2.81, "Al144–O202": 2.91}, "atoms_with_a_hole": [{"atom": "O174", "which": "4.1 Å from the defect's centre", "place": "2.8 Å into the amorphous Al₂O₃ from interface 2", "bonds_angstrom": {"Al143": 1.801, "Al135": 1.852, "Al139": 1.863}, "bond_angles_degrees": [94, 128, 133], "iao_charge": -0.89, "O 1s shift, eV": {"HSE06": -0.4, "r²SCAN": -0.42, "PBEsol": -0.39}, "parts_of_PBEsol's_shift_eV": {"initial_state": -0.48, "final_state": 0.09}, "change_eV": {"HSE06": -0.19, "r²SCAN": -0.19, "PBEsol": -0.17}, "parts_of_PBEsol's_change_eV": {"initial_state": -0.23, "final_state": 0.06}}, {"atom": "Hf34", "which": "bonded to the added H", "place": "1.1 Å into the amorphous HfO₂ from interface 2", "bonds_angstrom": {"H251": 1.9, "O193": 1.995, "O230": 2.021, "O87": 2.082, "O236": 2.248, "O42": 2.255, "O189": 2.344, "O214": 2.733}, "iao_charge": 1.46, "Hf 4f shift, eV": {"HSE06": -0.29, "r²SCAN": -0.27, "PBEsol": -0.28}, "parts_of_PBEsol's_shift_eV": {"initial_state": -0.31, "final_state": 0.03}, "change_eV": {"HSE06": -0.74, "r²SCAN": -0.7, "PBEsol": -0.67}, "parts_of_PBEsol's_change_eV": {"initial_state": -0.62, "final_state": -0.05}}, {"atom": "O202", "which": "5.2 Å from the defect's centre", "place": "0.6 Å into the amorphous Al₂O₃ from interface 2", "bonds_angstrom": {"Al170": 1.696, "Hf38": 1.901}, "bond_angles_degrees": [148], "iao_charge": -0.79, "O 1s shift, eV": {"HSE06": -0.88, "r²SCAN": -0.89, "PBEsol": -0.87}, "parts_of_PBEsol's_shift_eV": {"initial_state": -0.47, "final_state": -0.4}, "change_eV": {"HSE06": -1.01, "r²SCAN": -0.97, "PBEsol": -0.93}, "parts_of_PBEsol's_change_eV": {"initial_state": -0.9, "final_state": -0.03}}], "near_atoms_angstrom": {"H251": [0.0, 0.0, 0.0], "Hf34": [-1.42, 0.88, 0.91], "Hf18": [1.64, -0.26, 1.01], "O193": [0.03, 0.63, 2.26], "O113": [0.81, -2.12, 0.63], "O68": [-0.42, 0.26, -2.32], "O204": [2.15, 0.06, -1.02], "O230": [-0.82, 2.21, -0.49], "O236": [-1.76, -1.31, 1.31], "Al122": [1.14, -0.5, -2.34], "O189": [-2.84, -0.12, -0.66], "O109": [2.27, 1.73, 1.32], "Al161": [-2.51, -1.91, -0.21], "Al135": [-2.13, -0.17, -2.38], "Al143": [-0.78, 2.15, -2.28], "O173": [-1.68, -2.14, -1.82], "O71": [1.19, -2.23, -2.57], "O174": [-2.37, 1.59, -2.92], "O202": [4.94, 1.37, -0.71]}, "PBEsol's initial-state changes of the near atoms' lines, with no hole, eV": {"Hf34 4f": -0.62, "Hf18 4f": -0.3, "O193 1s": -0.21, "O113 1s": -0.26, "O68 1s": -0.5, "O204 1s": -0.59, "O230 1s": -0.11, "O236 1s": -0.28, "Al122 2p": -0.33, "O189 1s": -0.27, "O109 1s": -0.2, "Al161 2p": -0.18, "Al135 2p": -0.25, "Al143 2p": -0.14, "O173 1s": -0.1, "O71 1s": -0.21}}], "agreement_of_the_functionals_on_the_changes": {"margin": 0.1, "all methods": {"on_each_atom's_sign": {"agree": 6, "disagree": 0}, "on_each_pair's_order": {"agree": 14, "disagree": 0, "too_close_to_tell": 1}}, "r²SCAN against HSE06": {"on_each_atom's_sign": {"agree": 6, "disagree": 0}, "on_each_pair's_order": {"agree": 14, "disagree": 0, "too_close_to_tell": 1}, "mean_difference": 0.00833, "mean_absolute_difference_as_percent_of_the_mean_size": 2.2, "mean_absolute_difference_in_changes_between_atoms_as_percent_of_their_mean_size": 2.1}, "PBEsol against HSE06": {"on_each_atom's_sign": {"agree": 6, "disagree": 0}, "on_each_pair's_order": {"agree": 14, "disagree": 0, "too_close_to_tell": 1}, "mean_difference": -0.00833, "mean_absolute_difference_as_percent_of_the_mean_size": 7.7, "mean_absolute_difference_in_changes_between_atoms_as_percent_of_their_mean_size": 7.6}}, "median minutes for one hole on 32 CPUs, with each functional starting from the last one's orbitals": {"PBEsol": 4.2, "r²SCAN": 4.0, "HSE06": 26.6}, "run_times": ["single points of the ground state in VASP, in PBEsol, then r²SCAN, then HSE06, 3 runs (250 to 251 atoms): 2,597 to 2,762 s each on 32 vCPUs (AMD EPYC, Intel Xeon).", "single points with a core hole in VASP, in PBEsol, then r²SCAN, then HSE06, 18 runs (250 to 251 atoms): 1,602 to 3,916 s each on 32 vCPUs (AMD EPYC, Intel Xeon)."]}